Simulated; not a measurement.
{"formula": "Rb5LiO2Te", "space_group": "P4/mmm", "property": "point defect", "of": {"defect": "Rb on Li's site"}, "method": {"name": "r²SCAN+rVV10 supercell at one k-point, searched from several starting structures in PBEsol, relaxed in VASP, given its energies by single points in our DFT code, corrected for its size, and set against HSE06's band edges", "program": "VASP 6.6.1 for the supercells' structures, with our DFT code for their energies, our DFT code for the band edges and the permittivity, and pydefect 0.10.1 for the correction", "known_error": "This sort of defect wasn't checked systematically, but donors' levels deeper than 0.1 eV were 0.4 eV from measured ones on average, and anion vacancies' 0.6 eV, and localised holes were up to 0.8 eV too deep; formation energies were 0.5 eV off for Schottky and Frenkel pairs, nearly all in halides, and a like calculation of neutral oxygen vacancies was 0.8 eV off. All those tests but the oxygen vacancies' had VASP's energies for the supercells, and not our DFT code's. The cells weren't relaxed again in our DFT code, which would usually change the energies only slightly. A capture's relaxation and emission peak are more sensitive to that."}, "notes": ["Charges from +2 to −2 were calculated, in a supercell of 54 atoms whose images lie 12.3 Å apart. There, at one mean-value k-point, away from Γ, VASP relaxed 13 defect structures with PBEsol, and then, with r²SCAN+rVV10, the best at each charge that the defect held. A relaxation stops, often at its first step in the second functional, once it is predicted to gain under 4 meV more in the first or 8 meV in the second, and that gain is counted. One that runs out of steps may have up to 50 meV left. The size correction (after Kumagai and Oba) uses a static permittivity of 7.4 to 7.7 by axis.", "An electron that might trap itself beside it wasn't sought. Only the nearest neighbours are listed, so longer bonds may be left out.", "The remaining notes are on the crystal's structure and ground state.", "Without spin–orbit coupling, a narrow gap in r²SCAN+rVV10 of a compound of Sb, Te, Hg or Tl can be too wide as well as too narrow."], "caution": "Some of these results are doubtful; see the notes after them.", "values": {"host_band_gap_eV": 1.95, "stable_charges": [1, 0], "transition_levels": [{"charges": "+1/0", "above_valence_band_eV": 0.7, "below_conduction_band_eV": 1.25, "kind": "hole localised at the defect"}], "formation_energy_with_fermi_level_at_valence_band_top_eV": {"+1": 0.1, "0": 0.8}, "formation_energy_with_fermi_level_in_mid_gap_eV": 0.8, "growth_for_these_energies": {"favours_the_defect": "most", "chemical_potentials_from_elements_at_0_K_eV": {"Rb": 0.0, "Li": -1.34}, "in_equilibrium_with": ["the phases into which the crystal would decompose, in its place", "solid Rb₂O from the Materials Project", "solid RbLiO (structure by analogy)"]}, "unpaired_electrons": {"+1": 1, "0": 0}, "capture_of_a_carrier": {"charge_before": 1, "captures": "electron", "zero_phonon_line_eV": 1.25, "relaxation_energy_eV": 0.47, "mean_phonon_energy_meV": 31, "huang_rhys_factor": 15.2, "classical_barrier_to_nonradiative_capture_eV": 0.33, "emission_peak_if_radiative_eV": 0.78, "emission_width_at_300_K_eV": 0.39}}, "structure": {"cell": {"a": 5.541, "c": 9.422}, "sites": [["Rb", "1a", 0, 0, 0], ["Rb", "4i", 0, 0.5, 0.2624], ["Li", "1b", 0, 0, 0.5], ["O", "2g", 0, 0, 0.3127], ["Te", "1c", 0.5, 0.5, 0]], "relaxed_in": "r²SCAN+rVV10", "starting_structure": "a calculated one from the Alexandria database"}, "ground_state": {"method": "r²SCAN+rVV10", "program": "our DFT code", "energy_above_hull_meV_per_atom": 41, "magnetic_order": "none"}, "notes_on_the_results": {"notes": ["Aligned by the mean electrostatic potential, HSE06's valence-band top lies 0.60 eV below r²SCAN+rVV10's, and its conduction-band bottom 0.41 eV above r²SCAN+rVV10's, whose gap is 0.94 eV with the supercell's settings. These values leave out spin–orbit coupling, which hardly changes the ground state's gap. Unless it is said below, a deep level stays put while those edges move, so its depth changes by that edge's shift.", "The formation energies and levels are from single points in our DFT code with r²SCAN+rVV10, at the same k-point, on the structures that VASP relaxed: the perfect cell's and the defect's at charges of +1 and 0, and also as the trapped hole distorts it. The elements' energies are our DFT code's too, as the chemical potentials are. The structures, the spins, the orbitals that decide which states count and the relaxation that follows a capture are VASP's. So are r²SCAN's own gap and band edges above, and the energy by which the perfect crystal traps a carrier, which therefore compares only roughly with the energies here.", "At the level (+1/0) the hole is localised on and around one O (one with 6 Rb neighbours). Its energy is taken from the orbital that it empties, in the distorted cell with that orbital filled, since r²SCAN would spread it out, and moves with the valence-band top from r²SCAN to HSE06.", "At a charge of 0, it has 2 O at 2.56 Å, where Li had 2 O at 1.77 Å, and lies 1.6 Å off the site. At a charge of +1 the defect has the localised hole. 36% of its orbital is on one O, with 36% on another O and 12% on one Rb nearby. The first O's 6 bonds to Rb, of 2.56 to 2.80 Å, change by between −0.10 and +0.07 Å.", "These energies put the crystal 41 meV per atom above its competing phases of other formulas, so it is taken as level with them, which narrows the chemical potentials' range or fixes them.", "At a charge of +1 the defect can capture an electron from the conduction-band bottom, which frees 1.25 eV. The atoms then move, by 3.4 amu^½ Å in mass-weighted distance, and give 0.47 eV to phonons, so the emission peaks at 0.78 eV. Of that relaxation, 0.30 eV is the correction for the cell's size, mostly for the ions' polarisation beyond it. The motion and its forces are only those within the cell. By the forces that set off that motion, the phonons' mean energy is 31 meV, and so the Huang–Rhys factor is 15. That makes the band 0.28 eV wide at half its height in the cold, and 0.39 eV at 300 K. The two states' parabolas cross 0.33 eV up, which is the classical barrier to capture without light. Any error in HSE06's gap passes into these energies. Stiff modes rule the phonons' mean energy, so the Huang–Rhys factor is a lower bound. In our tests in GaN, this method's emission peaks were 0.15 to 0.9 eV too low.", "By this method a hole also traps itself in the perfect crystal, by perhaps 0.21 eV, so no more than the rest of its depth binds it to the defect.", "O₂ is taken as no richer than at 1000 K and 1 bar, and all else is at 0 K. The supercell's shape and volume were held, and the strain around this Rb reaches its images, so the formation energies may be too high or too low."]}, "run_times": {"this_property": ["Our DFT code, r²SCAN single point, 2 runs (9 atoms): 4 s (36 k-points) and 12 s (128 k-points) on 4 vCPUs.", "Our DFT code, r²SCAN single point with band energies, 3 runs (9 atoms): from 4 s (36 k-points, bands at 13 k-points) to 14 s (64 k-points, bands at 4 k-points) on 4 vCPUs, summing to 32 s.", "Our DFT code, HSE06 single point with band energies (9 atoms, 75 k-points, bands at 1 k-point): 70 s on 16 vCPUs (Intel Xeon).", "Our DFT code, r²SCAN DFPT Γ-point phonons, permittivity and Born charges with their ground state (9 atoms, 72 k-points, further k-points of its own for the field's response): 58 s on 16 vCPUs (AMD EPYC).", "pydefect, finite-size charge corrections, 20 runs: 2 to 8 s each on 4 vCPUs (AMD EPYC), summing to 56 s.", "Our DFT code, r²SCAN+rVV10 single point, 4 runs (54 atoms, 1 k-point): from 24 s to 1.9 min (spin-polarised, charged cell) on 4 vCPUs (Intel Xeon), summing to 4.2 min.", "Our DFT code, r²SCAN+rVV10 single point with band energies, 2 runs (9 atoms, 64 k-points): 14 s (bands at 16 k-points) and 22 s (bands at 4 k-points) on 4 vCPUs (Intel Xeon).", "Its runs, timed or not, include those on the perfect crystal, and any on an element, but not those behind its hull of competing phases."]}}